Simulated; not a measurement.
{"material": "amorphous Si₈₈B₁₂ oxynitride with 79% N", "family": "silicate glasses and oxynitrides", "design": {"base": "Si", "second": "B", "second_percent": 12, "third": null, "third_percent": 0, "fourth": null, "fourth_percent": 0, "nitrogen": 79}, "nominal_atomic_percent": {"B": 5.02, "N": 45.96, "O": 12.22, "Si": 36.81}, "method": "One cell of this glass, which learned potentials quenched from the melt and DFT then relaxed. One cell's values scatter about the glass's. Springs kept the hot anions from pairing. So fast a quench leaves more disorder than a real glass has, and the composition may really crystallise or unmix. VASP then calculated the cells in r²SCAN+rVV10 at one k-point, without spin. A cell counts as relaxed if no force is over 0.15 eV/Å. A learned potential proposes how the ions follow a strain or a field, and directions in which it slides are pinned. That can leave one cell's modulus a fifth too high. The moduli are Voigt's averages, an upper bound. Neighbours are counted within 1.32 times the cation's usual distance to its three nearest anions, and their means are over the cations. The mean bond length averages each kind of bond's median. The formation energy is from the elements' crystals and molecules, whose runs had their own cutoff and k-meshes, with no correction. The electrons' responses are plain r²SCAN's. The spectrum is of independent electrons on a finer mesh, with the empty bands raised by HSE06's shift. Tauc's line is fitted where α is 30,000 to 200,000 per cm, and no gap is given where it ends well below the cells' lowest transitions. The index is at 633 nm, from ε∞ in a finite field, with that spectrum's dispersion.", "check_against_measurements": {"summary": "Against measurements on dense films and bulk glasses of oxides and oxynitrides, this method's mean error, and its root-mean-square error in a change, were: density 1% low and 5% (45 cases); Young's modulus 18% low and 21% (29 cases); index 1% high and 3% (34 cases); dielectric constant κ 3% low and 37% (76 cases); Tauc gap 13% low and 23% (31 cases, and 1 with no value). Over amorphous materials of all sorts, they were 1% high and 2% for 50 bond lengths, and 1% high and 13% for 53 coordination numbers. No formation energy or thermal conductivity was compared.", "properties": {"density": {"bar": "met", "least_change_taken_as_resolved": "12%"}, "Young's modulus": {"bar": "missed, with an error in a change of 21% (23% among films), against a bar of 11% and 64% for predicting no change", "least_change_taken_as_resolved": "26%"}, "refractive index": {"bar": "missed, with an error in a change of 4.1% among films, against a bar of 3.5% and 19% for predicting no change", "least_change_taken_as_resolved": "7%"}, "dielectric constant κ": {"bar": "missed, with an error in a change of 37% (45% among films), against a bar of 15% and 90% for predicting no change", "least_change_taken_as_resolved": "57%"}, "Tauc gap": {"bar": "missed, with an error in a change of 23%, against a bar of 9% and 39% for predicting no change", "least_change_taken_as_resolved": "26%"}, "mean bond length": {"bar": "missed, with an error in a change of 2.7% among films, against a bar of 2% and 22% for predicting no change", "least_change_taken_as_resolved": "4%"}, "mean coordination number": {"bar": "missed, with an error in a change of 13% (15% among films), against a bar of 10% and 69% for predicting no change", "least_change_taken_as_resolved": "17%"}}}, "atoms_in_the_cell": {"B": 5, "N": 45, "O": 12, "Si": 36}, "density_g_per_cm3": 2.825, "youngs_modulus_gpa": 211.203, "mean_coordination": 3.829, "mean_bond_length_angstrom": 1.693, "formation_energy_ev_per_atom": -1.385, "bulk_modulus_gpa": 138.713, "shear_modulus_gpa": 84.736, "failures": [], "structure_from_the_learned_potential": {"cubic_cell_side_angstrom": 10.362, "positions_angstrom": {"B": [[1.046, 0.537, 5.756], [1.279, 3.121, 2.507], [6.177, 5.395, 7.727], [5.889, 3.969, 5.515], [4.966, 4.037, 7.991]], "N": [[3.884, 1.182, 3.8], [9.628, 4.929, 4.266], [8.21, 4.067, 1.945], [2.422, 0.129, 5.44], [5.133, 1.212, 6.5], [4.473, 6.607, 0.86], [5.94, 9.032, 7.018], [7.227, 6.112, 0.323], [3.454, 6.369, 3.62], [4.597, 4.34, 4.867], [5.681, 0.294, 1.791], [6.612, 1.554, 9.395], [10.302, 4.969, 0.24], [9.517, 2.648, 9.113], [1.154, 7.287, 9.189], [9.276, 0.011, 9.103], [8.262, 1.508, 0.953], [9.6, 3.491, 6.291], [0.5, 1.146, 7.002], [8.796, 9.567, 3.285], [0.002, 0.104, 4.906], [1.781, 7.03, 1.371], [0.063, 7.628, 4.413], [6.021, 5.49, 2.848], [2.502, 9.519, 0.237], [2.673, 5.113, 9.754], [5.118, 5.279, 8.708], [1.181, 3.893, 7.81], [1.868, 2.257, 9.743], [9.009, 6.863, 2.146], [8.921, 7.597, 9.308], [6.004, 4.159, 6.97], [1.495, 9.529, 2.893], [2.169, 3.564, 3.305], [5.812, 2.754, 1.941], [8.865, 2.127, 3.755], [6.426, 8.016, 2.447], [10.053, 8.671, 7.109], [7.008, 6.537, 7.693], [4.128, 2.962, 8.384], [10.022, 6.22, 6.892], [4.266, 0.223, 9.012], [3.779, 7.787, 8.728], [6.999, 3.74, 4.617], [0.303, 2.653, 1.614]], "O": [[1.651, 9.737, 8.28], [8.005, 7.78, 5.532], [0.015, 8.986, 0.842], [7.934, 9.142, 0.797], [3.931, 9.029, 3.074], [7.75, 0.53, 5.728], [3.456, 1.532, 1.184], [5.95, 9.786, 4.417], [2.853, 2.738, 5.806], [5.602, 6.817, 5.336], [6.194, 8.342, 9.534], [1.809, 5.045, 5.527]], "Si": [[10.169, 7.307, 8.186], [2.538, 3.557, 8.832], [2.866, 10.1, 3.773], [8.773, 0.555, 4.438], [8.728, 5.462, 1.052], [9.769, 6.338, 3.552], [0.371, 3.111, 10.283], [1.511, 8.781, 1.369], [6.615, 7.548, 6.358], [4.023, 6.212, 9.574], [4.942, 5.867, 4.158], [0.104, 10.121, 7.862], [5.12, 1.528, 8.291], [9.014, 2.533, 2.102], [4.61, 1.582, 2.33], [1.292, 6.014, 10.344], [2.875, 4.048, 4.782], [10.347, 2.656, 7.56], [2.312, 8.553, 9.136], [6.556, 1.481, 0.89], [5.529, 9.374, 2.891], [8.076, 8.416, 2.244], [3.273, 6.642, 2.063], [8.402, 1.445, 9.581], [2.954, 0.784, 10.191], [9.166, 9.053, 10.16], [0.465, 4.783, 6.421], [0.071, 9.232, 3.773], [5.033, 8.993, 8.575], [9.59, 7.586, 5.911], [7.293, 7.144, 9.294], [6.205, 10.341, 5.914], [6.693, 3.955, 2.84], [8.751, 3.583, 4.809], [3.668, 1.39, 5.522], [6.054, 6.562, 1.547]]}}, "structure_relaxed_by_dft": {"cubic_cell_side_angstrom": 10.352, "positions_angstrom": {"B": [[1.049, 0.537, 5.757], [1.302, 3.11, 2.489], [6.179, 5.394, 7.705], [5.881, 3.958, 5.516], [4.974, 4.03, 7.989]], "N": [[3.881, 1.173, 3.794], [9.692, 4.937, 4.369], [8.226, 4.066, 1.979], [2.423, 0.115, 5.439], [5.127, 1.216, 6.484], [4.466, 6.602, 0.857], [5.934, 9.026, 7.005], [7.219, 6.088, 0.328], [3.456, 6.384, 3.624], [4.587, 4.325, 4.865], [5.662, 0.288, 1.777], [6.607, 1.556, 9.386], [10.284, 4.967, 0.236], [9.505, 2.649, 9.104], [1.146, 7.283, 9.178], [9.264, 0.013, 9.105], [8.253, 1.512, 0.956], [9.546, 3.47, 6.297], [0.499, 1.153, 6.996], [8.789, 9.557, 3.292], [0.007, 0.105, 4.907], [1.778, 7.025, 1.369], [0.08, 7.629, 4.414], [6.008, 5.482, 2.85], [2.487, 9.518, 0.224], [2.669, 5.112, 9.741], [5.115, 5.285, 8.683], [1.161, 3.912, 7.78], [1.861, 2.254, 9.704], [8.996, 6.831, 2.176], [8.913, 7.586, 9.316], [6.022, 4.137, 6.972], [1.497, 9.533, 2.885], [2.196, 3.566, 3.282], [5.816, 2.742, 1.949], [8.857, 2.124, 3.758], [6.42, 7.996, 2.451], [10.023, 8.674, 7.115], [7.017, 6.53, 7.683], [4.124, 2.97, 8.379], [10.003, 6.228, 6.873], [4.263, 0.227, 9.0], [3.77, 7.784, 8.718], [6.993, 3.747, 4.611], [0.314, 2.639, 1.605]], "O": [[1.652, 9.727, 8.252], [7.996, 7.786, 5.512], [0.003, 8.976, 0.865], [7.917, 9.123, 0.81], [3.926, 9.018, 3.062], [7.742, 0.54, 5.733], [3.444, 1.528, 1.178], [5.959, 9.781, 4.401], [2.83, 2.717, 5.802], [5.604, 6.796, 5.342], [6.18, 8.322, 9.525], [1.819, 5.044, 5.518]], "Si": [[10.147, 7.297, 8.18], [2.522, 3.574, 8.797], [2.867, 10.077, 3.774], [8.772, 0.554, 4.448], [8.718, 5.45, 1.056], [9.793, 6.326, 3.565], [0.373, 3.115, 10.261], [1.512, 8.778, 1.363], [6.617, 7.541, 6.353], [4.022, 6.211, 9.556], [4.932, 5.857, 4.164], [0.1, 10.122, 7.86], [5.118, 1.533, 8.279], [9.017, 2.523, 2.106], [4.595, 1.582, 2.323], [1.289, 6.01, 10.327], [2.871, 4.033, 4.786], [10.335, 2.665, 7.554], [2.303, 8.545, 9.117], [6.551, 1.47, 0.892], [5.524, 9.359, 2.877], [8.068, 8.397, 2.26], [3.266, 6.63, 2.063], [8.395, 1.451, 9.577], [2.943, 0.792, 10.164], [9.15, 9.046, 10.163], [0.406, 4.79, 6.32], [0.078, 9.229, 3.768], [5.024, 8.985, 8.561], [9.581, 7.6, 5.908], [7.287, 7.128, 9.29], [6.198, 10.336, 5.902], [6.686, 3.951, 2.839], [8.729, 3.575, 4.811], [3.657, 1.377, 5.512], [6.044, 6.549, 1.545]]}}, "run_times": ["melt and quench on the learned potential PET-MAD-S 1.6 (with VASP's single points, to correct its pressure), 6 runs (98 atoms): 4,771 to 10,368 s each on 4 vCPUs (AMD EPYC, Intel Xeon).", "r²SCAN+rVV10 relaxation in VASP, 6 runs (98 atoms): 170 to 352 s each on 16 vCPUs (AMD EPYC, Intel Xeon).", "r²SCAN response to a field in VASP, 4 runs (98 atoms): 615 to 1,773 s each on 16 vCPUs (AMD EPYC, Intel Xeon).", "r²SCAN+rVV10 force constants in VASP, 4 runs (98 atoms): 385 to 638 s each on 16 vCPUs (AMD EPYC, Intel Xeon).", "r²SCAN+rVV10 elastic constants in VASP, 6 runs (98 atoms): 385 to 1,009 s each on 16 vCPUs (AMD EPYC, Intel Xeon).", "HSE06 levels in VASP, 4 runs (98 atoms): 88 to 160 s each on 16 vCPUs (AMD EPYC).", "r²SCAN optical spectrum in VASP, 4 runs (98 atoms): 206 to 842 s each on 16 vCPUs (AMD EPYC, Intel Xeon)."]}